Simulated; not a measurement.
{"formula": "Sr4NTe2", "space_group": "I4/mmm", "property": "Bader charges", "method": {"name": "r²SCAN+rVV10, with Bader's analysis of the density", "program": "our DFT code", "known_error": "In our tests on over 100 crystals, our DFT code's and VASP's mean charges of an element differed by 0.01 e in the median, and by about 0.3 e at most, in perchlorates, where our DFT code's match a calculation with all the electrons."}, "notes": ["A Bader charge is not an oxidation state: in a salt it's usually smaller, and in an alloy it also counts how the atoms share the space.", "Our own script averages the atoms' charges, and gives any maximum of the density on a bond between two like atoms of a non-metal or metalloid to those atoms.", "Electrons between the atoms, as in an electride, count as an atom's unless the density has a maximum there.", "The values leave out spin–orbit coupling."], "values": {"mean_charges_e": {"Sr": 1.35, "N": -2.01, "Te": -1.69}, "mean_basin_volumes_Å3": {"Sr": 21.0, "N": 20.0, "Te": 55.9}}, "structure": {"cell": {"a": 5.111, "c": 16.525}, "sites": [["Sr", "4c", 0, 0.5, 0], ["Sr", "4e", 0, 0, 0.1582], ["N", "2a", 0, 0, 0], ["Te", "4e", 0, 0, 0.3598]], "relaxed_in": "r²SCAN+rVV10", "starting_structure": "a calculated one from the Alexandria database"}, "ground_state": {"method": "r²SCAN+rVV10", "program": "our DFT code", "energy_above_hull_meV_per_atom": 102, "magnetic_order": "none"}, "run_times": {"this_property": ["Our DFT code, r²SCAN+rVV10 single point with Bader charges (7 atoms, 392 k-points): 32 s on 4 vCPUs (Intel Xeon)."]}}